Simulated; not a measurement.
{"defect": "interstitial H", "place": "0.1 Å into the In₀.₅Ga₀.₅As from interface 2, the lower (110) face of In₀.₅Ga₀.₅As under Al₂O₃", "stack": "Al₂O₃ on In₀.₅Ga₀.₅As(110)", "series": ["interstitial H in a stack of Al₂O₃ on In₀.₅Ga₀.₅As(110), by its depth at interface 2, the lower (110) face of In₀.₅Ga₀.₅As under Al₂O₃"], "model": "The clean cell has 262 atoms and is 11.8 × 12.5 Å in the plane. It repeats 18 Å of In₀.₅Ga₀.₅As and 12 Å of amorphous Al₂O₃, with no vacuum. The cell is a periodic stack of 18 Å of In₀.₅Ga₀.₅As(110), at its own r²SCAN lattice in the plane, and 12 Å of amorphous Al₂O₃, of about 3.2 g/cm³. The alloy is ordered, with In and Ga in alternate (110) planes, and Ga in the outer ones. The channel's two faces have 8 Ga–O, 4 As–Al, 2 Ga–H and 2 As–H bonds. The film has just enough oxygen to close every shell. The learned potentials NEP89 and PET-MAD melted the film and cooled it over about 110 ps, with restraints that kept the faces' chosen bonds, the layers and a small dipole, and kept it from crystallising. It was chosen from several such quenches for a clean gap and a weak field in the channel, in r²SCAN. r²SCAN made and undid 12 defects in it, to let it settle, and relaxed its atoms and its period. A real interface has many local structures, and this is only one model. Its faces' As was allowed to bond to the film's metal but not to O, which sets a large dipole. Six As and two Ga atoms there are threefold. In HSE06 the film's bands, and probably its defects' levels with them, lie 1.5 eV lower against the channel than on a cation-terminated (001) face, and the barrier for electrons is 1.2 eV in place of 2.8. Measured barriers are nearer the latter.", "method": "Plane-wave PAW DFT in our DFT code, with waves that fade out about a cutoff of 510 eV and end at 561, the one k-point (¼, ¼, ¼) and 0.01 eV of Gaussian smearing. The meta-GGA r²SCAN and the screened hybrid HSE06 each relaxed all the atoms, at a fixed lattice. The learned potential PET-MAD, which knows no charge, relaxed 110 starts near this site and proposed 32 forms. Rough neutral single points, and then the relaxed states' orbitals, suggested which charges could be stable with the Fermi level between about -1.6 and 2.2 eV on HSE06's scale below. No charge past ±4 was tried, nor past ±2 in a cell that differs from the clean one only by an O atom or an added H. r²SCAN relaxed the likeliest forms, and some that were built by rule, with the charge +1, 0 or −1. In each charge that it held, it also relaxed any new form among the lowest two that another learned potential found from those forms and 32 or more distortions. That search had two rounds, whose starts and forms are counted together, repeats included. The second had more and other distortions, and handed up to twice as many forms to r²SCAN. HSE06 relaxed the lowest of them and further starts, with the charge +1, 0 or −1. Each charge's lowest state was then solved again, in every functional, with a free spin and a search for lower electronic states. A charge counts only if it stays at the defect. Its periodic images are removed by this study's own solution of Komsa and Pasquarello's model, with a Gaussian charge and a fitted dipole between layers of calculated permittivity, lined up at the far atoms. As a check, HSE06 relaxed each state again in a cell of twice the area, without that search. A layer's band edges are calculated apart, in the same functional on a k-mesh, and lined up by the potential at its inner atoms. They are the bulk material's, and lack a thin layer's confinement, though a monolayer's are those of the lone sheet. A crystal's have r²SCAN's shift from spin–orbit coupling, which nothing else has, and a glass's lie in the tails of its bands. No energy has vibrations or temperature.", "known_errors": "Against 10 measured levels of dangling bonds at Si and SiC under SiO₂, HSE06 was 0.58 eV off on average (28% of the gap). That failed our check, as it did no better between like cases than predicting no change. On Si its +1/0 levels were on average 0.31 eV too low (28%), and its 0/−1 levels 0.13 eV too high (12%). On SiC those of a C adatom over a second-layer C, which may not be the measured centre, were 2.01 eV too high (62%). Against 46 measured levels of main-group defects in bulk crystals, placed in the middle of such stacks' channels, HSE06 gave a value for 43, and was 0.13 eV off on average (7% of the gap). That missed our marks, but beat predicting no change between like cases. Against 24 measured levels of transition metals placed likewise, HSE06 was 0.18 eV off on average (13% of the gap). That passed our check. Against 9 measured levels in insulators, which are less surely assigned, HSE06 gave a value for 7, and was 0.54 eV off on average (8% of the insulator's calculated gap), mostly too low. That missed our marks, but beat predicting no change between like cases. Against 36 measured valence offsets at insulators, HSE06 was 0.73 eV off on average (36% of their size), mostly too low. That missed our marks, but beat predicting no change between like cases. HSE06's isotropic hyperfine couplings were a median of 22% from 9 measured ones. That missed our marks, but beat predicting no change between like cases. A 4×4 k-mesh moved r²SCAN's formation energies of seven defects by up to 0.03 eV (about 1%) in a stack on Si that is 12 Å wide, and a Si vacancy's by 0.18 eV (about 5%) in one of 11 Å. The search for forms had one round unless the method says two, and it can miss a lower one, above all in a glass. After one round, a harder search put some charge over 0.1 eV lower in r²SCAN in 18 of 70 random defects, by 0.55 eV on average (19% of those formation energies) and up to 1.3. After two, a third round did so in 8 of 50 others, by 0.47 eV on average (23% of those formation energies) and up to 1.0. A state with fewer than two unpaired electrons had our DFT code's light search for lower electronic states, and its standard one lowered none of 180 such states. In 139 defects, VASP's r²SCAN levels on the same structures differed by 0.02 eV on average (0.8% of the first layer's HSE06 gap).", "notes": ["In charge +1 it lies 1.2 Å into the In₀.₅Ga₀.₅As from interface 2, the lower (110) face of In₀.₅Ga₀.₅As under Al₂O₃.", "At a level outside the gap of In₀.₅Ga₀.₅As, one of the two charges would in time give its carrier to those bands. It stays at the defect here, since this thin cell's gap is wider or its own atoms hold it."], "conventions": "Edges, levels and orbitals count from each functional's own valence edge of In₀.₅Ga₀.₅As, where that layer comes nearest to the defect. A formation energy has the Fermi level there, and exchanges atoms with H₂ molecules. Atoms keep their numbers in the clean stack. The near atoms' places count from the defect's centre, with z across the layers. Each is at its periodic image nearest that, so a bond may cross the cell's edge. An IAO charge is an atom's charge in our DFT code's intrinsic atomic orbitals. A distortion includes any shift of whole layers against each other, which so small a cell can exaggerate.", "band_edges_eV": {"HSE06": {"In₀.₅Ga₀.₅As": {"valence": 0.0, "conduction": 0.52}, "amorphous Al₂O₃": {"valence": -3.27, "conduction": 2.16}}, "HISS": {"In₀.₅Ga₀.₅As": {"valence": 0.0, "conduction": 0.84}, "amorphous Al₂O₃": {"valence": -3.82, "conduction": 2.68}}, "TASK": {"In₀.₅Ga₀.₅As": {"valence": 0.0, "conduction": 0.83}, "amorphous Al₂O₃": {"valence": -2.85, "conduction": 3.26}}, "r²SCAN": {"In₀.₅Ga₀.₅As": {"valence": 0.0, "conduction": 0.19}, "amorphous Al₂O₃": {"valence": -2.63, "conduction": 1.75}}, "G₀W₀ from HSE06, in the bulk crystal, on HSE06's scale, with no like correction to the defect's levels": {"known_error": "G₀W₀'s edges aren't shown to be better than the hybrids'.", "In₀.₅Ga₀.₅As": {"valence": -0.53, "conduction": 0.14}}}, "lowest held charges as the Fermi level rises through the gap of In₀.₅Ga₀.₅As": {"HSE06": ["+1"], "HISS": ["+1", "−1"], "TASK": ["+1", "−1"], "r²SCAN": ["+1"]}, "charge_transition_levels": [{"charges": "+1/0", "eV": {"HSE06": 1.2, "HISS": 1.33, "TASK": 1.1, "r²SCAN": 0.88}, "against In₀.₅Ga₀.₅As": {"over the conduction edge": ["HSE06", "HISS", "TASK", "r²SCAN"]}, "in_HSE06": {"both_charges_can_be_the_lowest": false, "mass_weighted_distortion_angstrom_root_u": 10.2, "note": "The two charges differ in their bonds, so the distortion and any relaxation energy include that rebonding, which may have a barrier.", "from the edges of In₀.₅Ga₀.₅As, eV": {"over_valence": 1.2, "under_conduction": -0.68}, "from the edges of amorphous Al₂O₃, eV": {"over_valence": 4.47, "under_conduction": 0.97}, "eV in a cell of twice the area": 1.26}}, {"charges": "+1/−1", "eV": {"HSE06": 0.62, "HISS": 0.8, "TASK": 0.51, "r²SCAN": 0.36}, "against In₀.₅Ga₀.₅As": {"over the conduction edge": ["HSE06", "r²SCAN"], "in the gap": ["HISS", "TASK"]}, "in_HSE06": {"both_charges_can_be_the_lowest": true, "mass_weighted_distortion_angstrom_root_u": 10.6, "note": "The two charges differ in their bonds, so the distortion and any relaxation energy include that rebonding, which may have a barrier.", "from the edges of In₀.₅Ga₀.₅As, eV": {"over_valence": 0.62, "under_conduction": -0.1}, "from the edges of amorphous Al₂O₃, eV": {"over_valence": 3.89, "under_conduction": 1.54}, "eV in a cell of twice the area": 0.65}}, {"charges": "0/−1", "eV": {"HSE06": 0.04, "HISS": 0.27, "TASK": -0.09, "r²SCAN": -0.16}, "against In₀.₅Ga₀.₅As": {"in the gap": ["HSE06", "HISS"], "under the valence edge": ["TASK", "r²SCAN"]}, "in_HSE06": {"both_charges_can_be_the_lowest": false, "mass_weighted_distortion_angstrom_root_u": 6.3, "from the edges of In₀.₅Ga₀.₅As, eV": {"over_valence": 0.04, "under_conduction": 0.48}, "from the edges of amorphous Al₂O₃, eV": {"over_valence": 3.31, "under_conduction": 2.12}, "at the fixed atoms of charge 0": {"vertical_level_eV": 0.69, "relaxation_energy_eV": 0.65}, "eV in a cell of twice the area": 0.04}}], "U = E(q+1) + E(q−1) − 2E(q), in eV, by q": {"0": {"HSE06": -1.16, "HISS": -1.06, "TASK": -1.19, "r²SCAN": -1.04}}, "agreement_of_the_functionals": {"formation_energies_of_one_sign": "2 of 3"}, "run_times": ["r²SCAN relaxation in our DFT code, 14 runs (262 to 263 atoms): 150 to 1,130 s each on 16 vCPUs (AMD EPYC, Intel Xeon).", "search of the defect's forms with the learned potential PET-MAD, 2 runs (263 atoms): 491 to 652 s each on 16 vCPUs (AMD EPYC).", "r²SCAN single point with a search for lower states in our DFT code, 4 runs (262 to 263 atoms): 126 to 272 s each on 32 vCPUs (AMD EPYC).", "r²SCAN rough single points on the proposed forms in our DFT code, 8 runs (263 atoms): 171 to 508 s each on 16 vCPUs (AMD EPYC, Intel Xeon, Intel Xeon 6975P-C).", "r²SCAN relaxation in our DFT code, 6 runs (263 atoms): 216 to 990 s each on 32 vCPUs (AMD EPYC, Intel Xeon).", "relaxations with a learned potential, and not DFT, 6 runs (263 atoms): 8 to 15 s each on one shared H100.", "HSE06 relaxation in our DFT code, 2 runs (262 to 524 atoms): 30 to 64 s each on one H200.", "HSE06 single point with a search for lower states in our DFT code (262 atoms): 59 s on one H200.", "HSE06 relaxation in our DFT code, 3 runs (263 atoms): 444 to 1,055 s each on 32 vCPUs (AMD EPYC, Intel Xeon).", "HSE06 single point with a search for lower states in our DFT code, 4 runs (263 atoms): 55 to 60 s each on one H100.", "HISS single point with a search for lower states in our DFT code, 4 runs (262 to 263 atoms): 70 to 85 s each on one H100.", "TASK single point with a search for lower states in our DFT code, 3 runs (263 atoms): 15 to 20 s each on one H100.", "TASK single point with a search for lower states in our DFT code (262 atoms): 118 s on 32 vCPUs (AMD EPYC).", "HSE06 relaxation in our DFT code, 3 runs (525 atoms): 73 to 147 s each on one H100."]}